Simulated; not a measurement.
{"formula": "Ba2CuPO", "space_group": "P2_1/m", "property": "spin–orbit splittings at the band edges", "method": {"name": "r²SCAN with spin–orbit coupling", "program": "dft", "known_error": "In our tests on 11 semiconductors with no atom heavier than tellurium, r²SCAN's split-off energies were typically 5% under the measured ones (in Carrier and Wei, arXiv:cond-mat/0403409), while its gaps are usually too narrow, and its spin splittings have had only one test against measurement (Sakano et al., arXiv:1205.3005)."}, "notes": ["The bands, and so the gap, were made self-consistent with spin–orbit coupling, with no atom moved.", "The crystal has an inversion, which with time reversal keeps every level twofold, so no band's spins are split.", "Coordinates of k are in the reciprocal axes of the conventional cell.", "The remaining notes are on the crystal's structure and ground state.", "r²SCAN binds monovalent Cu in oxides too weakly against divalent Cu and the metal, by about 0.1 eV for each Cu atom in our test against measurement. So it makes Cu₂O unstable against CuO and Cu, though the real one is stable.", "r²SCAN puts Cu's and Ag's filled d levels too high, so such a compound's gap is typically 0.6 to 1.1 eV too narrow, and can close."], "values": {"r²SCAN_gap_without_the_coupling_eV": 0.77, "r²SCAN_gap_with_the_coupling_eV": 0.77, "valence_top_at": "Γ", "conduction_bottom_at": "near k = (0.08, 0, 0)", "valence_spin_splitting_meV": 0, "valence_spin_splitting_coefficient_α_eV_Å": 0, "conduction_spin_splitting_meV": 0, "conduction_spin_splitting_coefficient_α_eV_Å": 0}, "structure": {"cell": {"a": 6.925, "b": 4.108, "c": 8.755, "beta": 108}, "sites": [["Ba", "2e", 0.2034, 0.25, 0.3872], ["Ba", "2e", 0.2236, 0.25, 0.9672], ["Cu", "2e", 0.5178, 0.25, 0.7474], ["P", "2e", 0.6479, 0.25, 0.2955], ["O", "2e", 0.8316, 0.25, 0.8336]], "relaxed_in": "r²SCAN", "starting_structure": "a calculated one from the Alexandria database"}, "ground_state": {"method": "r²SCAN", "program": "dft", "energy_above_hull_meV_per_atom": 60, "magnetic_order": "none"}, "notes_on_the_results": {"notes": ["Without the coupling, neither edge is a threefold level that lies clear of the other bands, so no split-off energy is given."]}, "run_times": {"this_property": ["r²SCAN+SOC single point with band energies (10 atoms, 60 k-points, with a search for the band edges over many further k-points): 14 s on 16 vCPUs (AMD EPYC)."]}}